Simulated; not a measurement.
{"formula": "ScHf2Co4Si4", "space_group": "Immm", "property": "electric field gradients and quadrupole couplings", "method": {"name": "r²SCAN", "program": "dft", "known_error": "In our tests on 74 crystals, none a known magnet or with a U, 83 quadrupole couplings lay typically 10% from the measured ones, but small ones can be far off, and in four salts with nearly degenerate d orbitals Fe's Mössbauer splittings were mostly 1.6 to 3 times too large."}, "notes": ["The gradients are for atoms at rest. Vzz is the tensor's principal value of largest size. A coupling is the size of eQVzz/h, for the isotope's tabulated quadrupole moment Q (Stone, IAEA, INDC(NDS)-0833, 2021). A site's number counts its element's sites in the structure's order.", "Spin–orbit coupling is left out, which can move the gradients at and beside Hf. In our tests it moved some heavy elements' by next to nothing, and Bi's in Bi₂Se₃ by over half.", "The gradients are those of the magnetic state, whose order, uneven filling of the orbitals or slight distortion can give a site a gradient or an asymmetry that the structure's symmetry forbids. Where it makes a site's atoms differ, the largest is given. An NQR line leaves out the hyperfine field of that order, which would split it.", "The remaining notes are on the crystal's structure and ground state.", "r²SCAN puts the magnetic metals Cr, Fe and Co too low in energy beside many of their compounds, so one that has been made can seem unstable, most of all where that element is among its competing phases.", "r²SCAN can give a metal moments that are too large, or that the real one lacks, and can choose the wrong order."], "caution": "Some of these results are doubtful; see the notes after them.", "values": {"sites": {"Sc": {"Vzz_1e21_V_per_m2": -1.19, "asymmetry": 0.68, "Vzz_axis": "along c (towards a neighbouring Si)", "isotope": "45Sc", "quadrupole_coupling_size_MHz": 6.35, "highest_NQR_line_MHz": 1.29}, "Hf": {"Vzz_1e21_V_per_m2": -9.0, "asymmetry": 0.95, "isotope": "177Hf", "quadrupole_coupling_size_MHz": 734, "highest_NQR_line_MHz": 142}, "Co": {"Vzz_1e21_V_per_m2": -4.55, "asymmetry": 0.35, "isotope": "59Co", "quadrupole_coupling_size_MHz": 46.2, "highest_NQR_line_MHz": 9.77}, "Si1": {"Vzz_1e21_V_per_m2": 2.81, "asymmetry": 0.73}, "Si2": {"Vzz_1e21_V_per_m2": -2.42, "asymmetry": 0.52}}}, "structure": {"cell": {"a": 3.776, "b": 6.427, "c": 12.529}, "sites": [["Sc", "2a", 0, 0, 0], ["Hf", "4j", 0.5, 0, 0.372], ["Co", "8l", 0, 0.3023, 0.3245], ["Si", "4h", 0, 0.1911, 0.5], ["Si", "4i", 0, 0, 0.2175]], "relaxed_in": "r²SCAN", "starting_structure": "a calculated one from the Open Quantum Materials Database"}, "ground_state": {"method": "r²SCAN", "program": "dft", "energy_above_hull_meV_per_atom": 25, "magnetic_order": "ferromagnetic", "kind_of_order_is_decided_in_this_method": false}, "notes_on_the_results": {"notes": ["At Hf, Co, Si1 and Si2, a coarser mesh of k-points may change the gradient by up to a quarter, or by 0.04 × 10²¹ V/m² where it is small.", "Where the asymmetry is near 1, Vzz's sign and axis say little.", "The remaining notes are on the crystal's structure and ground state.", "The magnetic order is undecided, since the lowest states are too close to rank with confidence."]}, "run_times": {"this_property": ["r²SCAN single point with electric field gradients, 2 runs (11 atoms, spin-polarised): 40 s (648 k-points) and 59 s (1,280 k-points) on 16 vCPUs (AMD EPYC)."]}}